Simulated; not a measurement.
{"formula": "Ca3In2As4", "space_group": "C2/c", "property": "relaxed structure and formation energy", "method": {"name": "r²SCAN+rVV10", "program": "dft"}, "notes": ["A learned potential took the relaxation's first steps, and DFT finished it. No distortion of lower symmetry was looked for, except any that an order of spins or orbitals brings, so the crystal may be unstable against one.", "The hull is built from a list of measured and predicted phases of these elements, in the same method. Most of those were relaxed by a learned potential and then loosely by DFT, which in a few left the potential's cell as it was.", "A label such as Ca1 counts that element's sites, in the structure's order.", "The formation energy is relative to fcc Ca, fcc In and grey As.", "The gap in r²SCAN+rVV10 is typically 20 to 30% too narrow, by our tests."], "values": {"formation_energy_eV_per_atom": -0.985, "energy_above_hull_meV_per_atom": 55, "cohesive_energy_eV_per_atom": 3.67, "band_gap_eV": 1.12, "gap_is_direct": true, "least_direct_gap_eV": 1.12, "density_g_per_cm3": 4.52, "volume_Å3_per_atom": 26.51, "magnetic_order": "none", "dimensions_of_bonding": 3, "is_polar": false, "nearest_neighbours_Å": {"In–As": 2.61, "Ca–As": 2.89}, "neighbours": {"Ca1": "6 As (2 at 2.89, 2 at 3.10 and 2 at 3.16 Å) [CaAs₆ octahedron, angles 77 to 98°]", "Ca2": "5 As at 2.92 to 3.20 Å [distorted CaAs₅ square pyramid]", "In": "4 As (1 at 2.61, 1 at 2.62 and 2 at 2.68 Å) and 1 In at 3.24 Å [InAs₄ tetrahedron, angles 102 to 118°]", "As1": "2 In at 2.68 Å (75° apart) and 4 Ca at 3.00 to 3.20 Å", "As2": "2 In at 2.61 and 2.62 Å (113° apart) and 4 Ca at 2.89 to 3.10 Å"}, "shortest_distances_of_other_pairs_Å": {"Ca–In": 3.52, "Ca–Ca": 3.75}, "lowest_mixture_of_other_formulas": [{"formula": "Ca5In2As6", "space_group": "Pbam", "share_of_atoms": 0.722, "formation_energy_eV_per_atom": -1.121, "structure_is_by_analogy": true}, {"formula": "CaIn2As2", "space_group": "P6_3/mmc", "share_of_atoms": 0.278, "formation_energy_eV_per_atom": -0.772, "structure_is_by_analogy": true}], "energy_above_that_mixture_meV_per_atom": 39}, "measured": ["Measured on Ca3In2As4 (orthorhombic): density 4.69 g/cm³ (calculated from X-ray cell)."], "structure": {"cell": {"a": 13.192, "b": 10.346, "c": 6.996, "beta": 91.88}, "sites": [["Ca", "4e", 0, 0.0971, 0.25], ["Ca", "8f", 0.1231, 0.3771, 0.0083], ["In", "8f", 0.1983, 0.1246, 0.5962], ["As", "8f", 0.1041, 0.3359, 0.4596], ["As", "8f", 0.1459, 0.0994, 0.9501]], "relaxed_in": "r²SCAN+rVV10", "before_relaxation": {"source": "a guess, made by putting other elements into another crystal's structure, and relaxing or resizing it with learned potentials", "space_group": "C2/c", "cell": {"a": 13.231, "b": 10.379, "c": 7.035, "beta": 92.4}, "sites": [["Ca", "4e", 0, 0.0978, 0.25], ["Ca", "8f", 0.1232, 0.3773, 0.0107], ["In", "8f", 0.1975, 0.1238, 0.5985], ["As", "8f", 0.1051, 0.3358, 0.4584], ["As", "8f", 0.1448, 0.0996, 0.9504]]}}, "notes_on_the_results": {"notes": ["Through its 6 As, Ca1 shares faces with 2 Ca, edges with 2 Ca and 4 In, and corners with 8 Ca (Ca–As–Ca 128 to 149°) and 4 In. Through its 5 As, Ca2 shares a face with 1 Ca, edges with 3 Ca and 2 In, and corners with 6 Ca (Ca–As–Ca 88 to 149°) and 6 In. Through its 4 As, In shares edges with 4 Ca and 1 In, and corners with 8 Ca and 2 In (In–As–In 113°).", "The crystal lies 55 meV per atom above another structure of this formula, one from the Materials Project in space group Pnnm. That structure has a formation energy of −1.040 eV per atom and 25.5 Å³ per atom, and is listed with 18 atoms in its primitive cell. On its own mesh of k-points, that structure's gap is 0.7 eV in r²SCAN+rVV10 (a full calculation, which looks between those k-points, may find it up to 1 eV narrower, or closed). The Materials Project or the COD lists a sample in that space group.", "The relaxed crystal is itself among the listed phases, one built by analogy with a form of Ca₃Al₂As₄.", "No moments survive from a start with parallel spins.", "The band gap is direct, at Γ."], "on_the_method": {"known_error": "On compounds with a large volume per atom in our tests, it missed measured formation enthalpies by 0.06 eV per atom and volumes by 1.7% on average. Its competing phases and elements may have used any of our builds. Put on one zero, their energies agreed within 0.13 meV per atom in nine of ten, but about one magnetic run in fifty ended in another state."}}, "run_times": {"relaxation_and_ground_state": ["The learned potential PET-MAD, first guess at the structure, which DFT may not use (18 atoms): 14 s on 4 vCPUs (AMD EPYC).", "r²SCAN+rVV10 single point, 2 runs (18 atoms): 11 s (24 k-points, spin-polarised) and 11 s (90 k-points) on 16 vCPUs (AMD EPYC).", "r²SCAN+rVV10 relaxation (18 atoms, 24 k-points, 6 steps): 9 s on 16 vCPUs (AMD EPYC).", "r²SCAN+rVV10 single point with band energies, 2 runs (18 atoms, 24 k-points): 13 s (bands at 20 k-points) and 18 s (bands at 64 k-points) on 16 vCPUs (AMD EPYC).", "Together these used 17 vCPU-minutes."]}}